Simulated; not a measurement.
{"formula": "Ba3Ag3In8", "space_group": "Immm", "property": "electric field gradients and quadrupole couplings", "method": {"name": "r²SCAN", "program": "dft", "known_error": "In our tests on 74 crystals, 83 quadrupole couplings of various elements lay typically 10% from the measured ones, and within 25% four times in five, though small ones can be far off."}, "notes": ["The gradients are for atoms at rest. Vzz is the tensor's principal value of largest size. A coupling is the size of eQVzz/h, for the isotope's tabulated quadrupole moment Q (Stone, IAEA, INDC(NDS)-0833, 2021). A site's number counts its element's sites in the structure's order.", "Spin–orbit coupling is left out, which can move the gradients at and beside In. In our tests it moved some heavy elements' by next to nothing, and Bi's in Bi₂Se₃ by over half."], "caution": "Some of these results are doubtful; see the notes after them.", "structure": {"cell": {"a": 4.948, "b": 11.16, "c": 14.139}, "sites": [["Ba", "2a", 0, 0, 0], ["Ba", "4i", 0, 0, 0.3086], ["Ag", "2d", 0.5, 0, 0.5], ["Ag", "4h", 0, 0.2117, 0.5], ["In", "8l", 0, 0.2863, 0.1256], ["In", "8l", 0, 0.3615, 0.3359]], "relaxed_in": "r²SCAN", "starting_structure": "a calculated one from the Alexandria database"}, "values": {"sites": {"Ba1": {"Vzz_1e21_V_per_m2": 2.78, "asymmetry": 0.07, "isotope": "137Ba", "quadrupole_coupling_size_MHz": 15.9, "highest_NQR_line_MHz": 7.93}, "Ba2": {"Vzz_1e21_V_per_m2": -4.41, "asymmetry": 0.13, "isotope": "137Ba", "quadrupole_coupling_size_MHz": 25.1, "highest_NQR_line_MHz": 12.6}, "Ag1": {"Vzz_1e21_V_per_m2": 5.64, "asymmetry": 0.16}, "Ag2": {"Vzz_1e21_V_per_m2": 4.88, "asymmetry": 0.32}, "In1": {"Vzz_1e21_V_per_m2": 6.98, "asymmetry": 0.89, "Vzz_axis": "at 45° to its shortest bond (to Ag)", "isotope": "115In", "quadrupole_coupling_size_MHz": 130, "highest_NQR_line_MHz": 20.2}, "In2": {"Vzz_1e21_V_per_m2": 4.76, "asymmetry": 0.18, "Vzz_axis": "at 88° to its shortest bond (to Ag)", "isotope": "115In", "quadrupole_coupling_size_MHz": 88.8, "highest_NQR_line_MHz": 14.8}}}, "ground_state": {"method": "r²SCAN", "program": "dft", "energy_above_hull_meV_per_atom": 53, "magnetic_order": "none"}, "notes_on_the_results": {"notes": ["By Löwdin's projections, In1's p orbital along the axis of Vzz holds 0.67 electrons, and the two across it 0.77 each on average; In2's p orbital along the axis of Vzz holds 0.66 electrons, and the two across it 0.73 each on average. These counts move charge from anions to cations, so they compare only between sites with like neighbours, and to about 0.03 electron. In our tests an imbalance of under 0.2 electron followed the gradient poorly.", "At Ba1, Ba2, Ag1 and Ag2, a coarser mesh of k-points may change the gradient by up to a quarter, or by 0.04 × 10²¹ V/m² where it is small.", "Where the asymmetry is near 1, Vzz's sign and axis say little."]}, "run_times": {"this_property": ["r²SCAN single point with electric field gradients, 2 runs (14 atoms): 15 s (640 k-points) and 23 s (288 k-points) on 16 vCPUs.", "r²SCAN single point (14 atoms, 288 k-points): 18 s on 16 vCPUs (AMD EPYC).", "Together these used 15 vCPU-minutes."]}}